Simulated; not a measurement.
{"formula": "Ra2VBr6", "space_group": "P2_1/c", "property": "orbital make-up of the electronic states", "method": {"name": "r²SCAN+U+rVV10 (U = 1 eV on V), with Löwdin's projections of the states", "program": "our DFT code", "known_error": "In our tests on eleven compounds of Cr to Ni, VASP's U, which acts on other orbitals than our DFT code's, gave the d states 1 to 9 points more of the valence edge, in one made the lowest empty state another band's, and moved the d states' centre up by up to 0.4 eV and the anion's p down by up to 0.6 in the five where those were compared, while another choice of orbitals often changes a share by 10 to 60% of itself."}, "notes": ["Our DFT code projects the states on free atoms' orbitals, made orthogonal by Löwdin's method, and our own script averages over energy, so counts and shares are approximate.", "A shell's centre is the mean energy of the middle 80% of its filled states, over all its element's atoms, and its marks are the means around their 10% and 90% points. Its count includes its share of the bonds, so a formally empty shell has one too.", "Energies are from the valence-band top, and states are counted down to −17 eV. A shell may have gaps between its marks, so its centre is a mean and needn't be a level. Weight in a distant band can pull a mark far out, and the centre too.", "The U lowers the filled states of the shell that it acts on and raises the empty ones, so these figures depend on its size.", "The shares of the highest filled and the lowest empty state are means over any states that are degenerate with them. Those within 0.3 eV can differ, since a flatter band nearby can outweigh that state.", "The rest of the states lies in shells that aren't named, such as most elements' outer s, or in no orbital, as between the atoms. Most metals' empty p shells aren't projected on, so their neighbours' counts and shares take in part of that weight.", "The empty d shell of Ra is projected on for the shares, and not for the counts.", "The d shell of Ra is wide enough to take in part of the neighbours' states, so its weight in the filled states can be too high.", "These states are calculated without spin–orbit coupling, which would split Br 4p.", "The remaining notes are on the crystal's structure and ground state.", "Nearly all the compounds of Ra from which the hull is built are copies of like elements' compounds, so a missing competing phase is likelier than usual.", "In our tests on five chlorides and bromides, the gap in r²SCAN with a U was up to 1.5 eV too narrow.", "r²SCAN+U+rVV10 can choose the wrong magnetic order, or give one to a crystal that really has none."], "caution": "The crystal's structure or ground state is in some doubt; see the notes after the results.", "values": {"filled_shells": {"V 3d": {"electrons_per_atom": 3.7, "centre_eV": -0.74, "lower_mark_eV": -3.3, "upper_mark_eV": 0.0}, "Br 4p": {"electrons_per_atom": 5.7, "centre_eV": -2.73, "lower_mark_eV": -3.9, "upper_mark_eV": -1.8}}, "shares_within_0.3_eV_of_the_valence_band_top_percent": {"V 3d": 85, "Br 4p": 13, "Ra 6d": 1, "the rest": 1}, "shares_within_0.3_eV_of_the_conduction_band_bottom_percent": {"V 3d": 77, "Br 4p": 13, "Ra 6d": 4, "the rest": 6}, "shares_of_the_highest_filled_state_percent": {"V 3d": 83, "Br 4p": 16, "Ra 6d": 1, "the rest": 1}, "shares_of_the_lowest_empty_state_percent": {"V 3d": 78, "Br 4p": 10, "Ra 6d": 5, "the rest": 6}}, "structure": {"cell": {"a": 7.05, "b": 8.118, "c": 12.434, "beta": 123.53}, "sites": [["Ra", "4e", 0.2827, 0.0924, 0.7446], ["V", "2a", 0, 0, 0], ["Br", "4e", 0.1787, 0.008, 0.2507], ["Br", "4e", 0.2139, 0.712, 0.0378], ["Br", "4e", 0.3489, 0.1763, 0.0375]], "relaxed_in": "r²SCAN+U+rVV10 (U = 1 eV on V)", "starting_structure": "a guess, made by putting other elements into another crystal's structure, with its cell estimated from like compounds, by learned potentials and a fit to DFT's volumes"}, "ground_state": {"method": "r²SCAN+U+rVV10", "program": "our DFT code", "energy_above_hull_meV_per_atom": 7, "magnetic_order": "antiferromagnetic", "kind_of_order_is_decided_in_this_method": false}, "notes_on_the_results": {"notes": ["The remaining notes are on the crystal's structure and ground state.", "The magnetic order is undecided, since the lowest states are too close to rank with confidence. The spins lie 7.1 Å or more apart and hardly couple, so they would be paramagnetic at all but the lowest temperatures.", "The gap depends on the order: in r²SCAN+U+rVV10 and on the same k-points, another state, with a net moment of 3.0 μB per formula unit, has a gap that is 0.13 eV narrower."]}, "run_times": {"this_property": ["Our DFT code, r²SCAN+U+rVV10 single point with density of states, 2 runs (18 atoms, 36 k-points, 336-point k-mesh for the density of states, spin-polarised): 13 to 14 min each on 16 vCPUs (Intel Xeon).", "Of these, the runs added for the analysis of the shells (methods run: r²SCAN+U+rVV10) used 3.8 vCPU-hours.", "Of these, the runs added for the analysis of the band edges (methods run: r²SCAN+U+rVV10) used 3.5 vCPU-hours.", "A calculation may also rest on runs that weren't added for it."]}}